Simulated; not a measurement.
{"formula": "K3Pa2PuSe6", "space_group": "C2/m", "property": "relaxed structure and formation energy", "method": {"name": "r²SCAN+rVV10", "program": "dft", "known_error": "On compounds of Pa to Cm in our tests, with or without rVV10, it missed over 50 measured formation enthalpies by 0.07 to 0.08 eV per atom and 147 volumes by 2.2% on average."}, "notes": ["A learned potential took the relaxation's first steps, and DFT finished it. No distortion of lower symmetry was looked for, except any that an order of spins or orbitals brings, so the crystal may be unstable against one.", "The values with spin–orbit coupling rest on a further run, with no atom moved and the spins started along c. All the others leave it out. With Pa to Cm we haven't tested the coupling's effect on the formation energy against measurement, and it can differ much between functionals and between programs.", "The hull is built from a list of measured and predicted phases of these elements, in the same method. Most of those were relaxed by a learned potential and then loosely by DFT, which in a few left the potential's cell as it was.", "In our tests the cohesive energies of Th to Cm missed by up to 1 eV per atom.", "The density takes Pu's mass number as 244.", "A label such as K1 counts that element's sites, in the structure's order.", "The formation energy is relative to bcc K, tetragonal Pa, distorted δ-Pu (not its usual form, antiferromagnetic in r²SCAN+rVV10, unlike the real metal) and trigonal Se.", "Our list of phases has no other structure of this formula, so none was compared.", "Few compounds of Pa have been made, so a missing competing phase is likelier than usual.", "A partly filled 5f shell has several states in r²SCAN, and a calculation can end in one that is up to 0.1 eV per atom above the lowest, with another gap and another ranking of the magnetic orders.", "The moments on protactinium and plutonium are the spins alone, without the orbital moment, which opposes the spin and is usually as large or larger. The real moments on protactinium and plutonium, and their order, may be quite different, or they may vanish. With five 5f electrons plutonium's real moment is about 1 μB at most, and with six it is zero, so a larger spin here doesn't mean a larger real moment.", "Protactinium and plutonium have no stable isotopes, so this crystal is radioactive.", "Its band edges weren't searched for again with spin–orbit coupling, so its gap with that may be too wide. Its two gaps alone don't show whether spin–orbit coupling has inverted the bands.", "r²SCAN+rVV10 can choose the wrong magnetic order, or give one to a crystal that really has none."], "values": {"formation_energy_eV_per_atom": -1.66, "energy_above_hull_meV_per_atom": 19, "cohesive_energy_eV_per_atom": 4.69, "band_gap_eV": 0.14, "gap_is_direct": false, "least_direct_gap_eV": 0.17, "density_g_per_cm3": 6.14, "volume_Å3_per_atom": 29.25, "magnetic_order": "antiferromagnetic", "kind_of_order_is_decided_in_this_method": true, "net_moment_μB_per_formula_unit": 0.0, "formation_energy_with_spin_orbit_eV_per_atom": -1.647, "band_gap_with_spin_orbit_eV": 0.08, "dimensions_of_bonding": 3, "is_polar": false, "nearest_neighbours_Å": {"Pa–Se": 2.91, "Pu–Se": 2.97, "K–Se": 3.23}, "neighbours": {"K1": "6 Se (2 at 3.23 and 4 at 3.28 Å) [KSe₆ octahedron, angles 79 to 101°]", "K2": "6 Se (2 at 3.24, 2 at 3.27 and 2 at 3.28 Å) [KSe₆ octahedron, angles 79 to 102°]", "Pa": "6 Se at 2.91 Å [PaSe₆ octahedron]", "Pu": "6 Se (2 at 2.97 and 4 at 2.98 Å) [PuSe₆ octahedron]", "Se1": "2 Pa at 2.91 Å, 1 Pu at 2.97 Å and 3 K (1 at 3.23 and 2 at 3.27 Å)", "Se2": "2 Pa at 2.91 Å, 1 Pu at 2.98 Å and 3 K (1 at 3.24 and 2 at 3.28 Å)"}, "lowest_mixture_of_other_formulas": [{"formula": "K2PaSe3", "space_group": "C2/m", "share_of_atoms": 0.75, "formation_energy_eV_per_atom": -1.662, "structure_is_from": "Alexandria"}, {"formula": "PuSe", "space_group": "R-3m", "share_of_atoms": 0.167, "formation_energy_eV_per_atom": -1.914, "structure_is_from": "the Materials Project"}, {"formula": "PaSe", "space_group": "C2/m", "share_of_atoms": 0.083, "formation_energy_eV_per_atom": -1.358, "structure_is_by_analogy": true}], "energy_above_that_mixture_meV_per_atom": 19}, "structure": {"cell": {"a": 7.254, "b": 12.567, "c": 8.071, "beta": 107.44}, "sites": [["K", "2a", 0, 0, 0], ["K", "4g", 0, 0.3357, 0], ["Pa", "4h", 0, 0.167, 0.5], ["Pu", "2d", 0, 0.5, 0.5], ["Se", "4i", 0.2312, 0, 0.7148], ["Se", "8j", 0.2422, 0.3299, 0.7157]], "relaxed_in": "r²SCAN+rVV10", "before_relaxation": {"source": "a calculated one from the Alexandria database", "space_group": "C2/m", "cell": {"a": 7.294, "b": 12.632, "c": 8.159, "beta": 107.34}, "sites": [["K", "2a", 0, 0, 0], ["K", "4g", 0, 0.3352, 0], ["Pa", "4h", 0, 0.1668, 0.5], ["Pu", "2d", 0, 0.5, 0.5], ["Se", "4i", 0.2299, 0, 0.71], ["Se", "8j", 0.2402, 0.3299, 0.7103]]}}, "notes_on_the_results": {"notes": ["Through its 6 Se, Pa shares edges with 3 Pa and 3 Pu. Through its 6 Se, Pu shares edges with 6 Pa. That count leaves out K.", "Its gap is called direct or indirect in the zone of the magnetic cell, which is twice as large as the crystal's primitive cell and folds its bands. r²SCAN puts the filled 5f levels of protactinium and plutonium too high and the empty ones too low, so the real gap may be much wider than r²SCAN's."]}, "run_times": {"relaxation_and_ground_state": ["The learned potential PET-OMat, first guess at the structure, which DFT may not use (12 atoms): 11 s on 4 vCPUs (AMD EPYC).", "r²SCAN+rVV10 single point (12 atoms, 30 k-points, spin-polarised): 5.2 min on 4 vCPUs (Intel Xeon).", "r²SCAN+rVV10 single point, 17 runs (spin-polarised): from 56 s (12 atoms, 180 k-points, light settings) to 44 min (24 atoms, 90 k-points, light settings) on 16 vCPUs, summing to 2.2 h.", "r²SCAN+rVV10 single point, 2 runs (48 atoms, 40 k-points, spin-polarised, light settings): 18 to 23 min each on 32 vCPUs (Intel Xeon).", "r²SCAN+rVV10 relaxation (12 atoms, 4×4×4 k-mesh, spin-polarised, 6 steps): 99 s on 16 vCPUs (AMD EPYC).", "r²SCAN+rVV10 single point with band energies, 5 runs (24 atoms, spin-polarised): from 2.0 min (147 k-points, bands at 15 k-points) to 6.6 min (147 k-points, bands at 77 k-points) on 16 vCPUs, summing to 16 min.", "r²SCAN+rVV10+SOC single point with band energies (24 atoms, 24 k-points, bands at 11 k-points): 26 min on 16 vCPUs (Intel Xeon).", "Together these used 68 vCPU-hours."]}}